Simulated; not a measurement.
{"formula": "Sr2Au3Ga2", "space_group": "Cmcm", "property": "optical response and colour of a metal", "method": {"name": "r²SCAN", "program": "dft", "known_error": "In our tests on 21 metals, its reflectance near 633 nm missed the measured one by 4 percentage points in the median, but by 19 to 28 in copper, TiN and AuAl₂, and in an earlier test by 38 in VN."}, "notes": ["The spectrum is that of independent particles, without local fields or spin–orbit coupling. The free electrons' damping isn't calculated, but taken as 0.1 eV. The transitions between bands are smeared by 0.1 eV, and their lifetimes, which would smooth peaks and dips, are left out.", "A reflectance is a flat surface's at normal incidence, and the colour is that of its mirror reflection in daylight. They and ε are means over polarisations. The film is free-standing and has that mean ε, and the sunlight is AM1.5G. The sphere is far smaller than the wavelength, and a value for a range is a mean over photon energy.", "r²SCAN puts the filled d bands of Au too high, so any transitions from them begin too low, in a true metal by some tenths of an eV.", "The lowest plasmon is taken as the first energy at which ε₁ rises through zero with an ε₂ under 2, or under 5 if that zero is sharp. The strongest peak of energy loss can lie far higher. Over 8 eV ε₁ often grazes zero, so the plasmon can be many eV wide, and another zero could have counted. Its energy hasn't been tested against measurement."], "structure": {"cell": {"a": 4.379, "b": 19.802, "c": 7.514}, "sites": [["Sr", "4c", 0, 0.0544, 0.25], ["Sr", "4c", 0, 0.844, 0.25], ["Au", "4c", 0, 0.221, 0.25], ["Au", "8f", 0, 0.4344, 0.0568], ["Ga", "8f", 0, 0.3076, 0.5616]], "relaxed_in": "r²SCAN", "starting_structure": "a calculated one from the Alexandria database"}, "values": {"unscreened_plasma_energy_of_free_electrons_eV": 3.7, "least_unscreened_plasma_energy_over_polarisations_eV": 3.4, "polarisation_of_plasmon_and_onset": "along a", "lowest_plasmon_eV": 11.18, "interband_onset_eV": null, "reflectance_percent": {"450 nm": 51, "550 nm": 52, "633 nm": 56, "650 nm": 57}, "permittivity_at_633_nm": {"ε1": -6.0, "ε2": 13}, "interband_ε2": {"0.5 eV": 81, "0.75 eV": 44, "1 eV": 34, "1.25 eV": 26, "1.5 eV": 18, "2 eV": 12, "3 eV": 9.8, "5 eV": 5.4}, "plasmonic_quality_−ε1/ε2_at_633_nm": 0.47, "colour_CIELAB": {"L*": 77, "a*": 0, "b*": 1, "C*": 1}, "sunlight_absorbed_by_an_opaque_piece_percent": 39, "daylight_through_a_10_nm_film_percent": 34, "width_of_hyperbolic_range_eV": 0.0, "absorption_of_a_small_sphere_in_water_um2_per_um3": {"400 to 700 nm": 22, "700 to 1350 nm": 6.6}, "mean_interband_ε2_from_800_to_2500_nm": 37}, "ground_state": {"method": "r²SCAN", "program": "dft", "energy_above_hull_meV_per_atom": 12, "magnetic_order": "none"}, "notes_on_the_results": {"notes": ["The free electrons' plasma energy is 3.70 eV (4.1 along a, 3.5 along b and 3.4 along c). The plasmon is given for light polarised along a, where the crystal conducts best. That polarisation's ε₁ first rises through zero at 2.06 eV, but with an ε₂ of 8.1 that is too damped to count as a plasmon. The lowest zero that is sharp, or has little loss, is the plasmon at 11.18 eV.", "For light polarised along a, the ε₂ of the transitions between bands is already over 1 at 0.3 eV, the lowest energy that is looked at, so no onset is given. A clear window, in which it stays under 1 just above the plasmon, is looked for only where the plasmon lies under 5 eV.", "At 633 nm, by axis, ε is −1.8 + 8.3i along a, −14 + 16i along b and −2.5 + 14i along c. Depending on the polarisation, it reflects 44% along a, 70% along b and 52% along c, a contrast of 26 points.", "The absorption of a small sphere of it in water has no strong, clear peak between 0.5 and 5 eV, but rises to 91 μm² per μm³ by 5 eV. The sphere's plasmon needs ε₁ near −3.5 and a small ε₂.", "From 2.07 eV to 2.90 eV, ε₁ is negative for one polarisation and positive for another, and that is the widest of several such stretches. But to count as hyperbolic it has to be larger in size than ε₂ in both, and no such range is 0.05 eV wide. Within that stretch it comes nearest at 2.60 eV, where ε is 3.4 + 11i along a, −7.7 + 8.1i along b and −3.4 + 12i along c."]}, "run_times": {"this_property": ["r²SCAN single point with independent-particle optics (14 atoms, 200 k-points, 100-point k-mesh for the optics, 216 bands, k·p interpolation between the k-points): 2.9 min on 4 vCPUs (AMD EPYC)."]}}